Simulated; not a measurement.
{"formula": "La2MnIr3Ge4", "space_group": "P-4m2", "property": "relaxed structure and formation energy", "method": {"name": "r²SCAN", "program": "dft", "known_error": "On magnetic metals in our tests, it missed measured formation enthalpies by 0.08 eV per atom and volumes by 2% on average. Its competing phases and elements may have used any of our builds. Put on one zero, their energies agreed within 0.13 meV per atom in nine of ten, but about one magnetic run in fifty ended in another state."}, "notes": ["A learned potential took the relaxation's first steps, and DFT finished it. No distortion of lower symmetry was looked for, except any that an order of spins or orbitals brings, so the crystal may be unstable against one.", "The values with spin–orbit coupling rest on a further run, with no atom moved and the spins started along c. All the others leave it out.", "The hull is built from a list of measured and predicted phases of these elements, in the same method. Most of those were relaxed by a learned potential and then loosely by DFT, which in a few left the potential's cell as it was.", "In our tests the cohesive energies of 22 transition metals missed by 0.4 eV per atom on average, and a compound carries its elements' errors in proportion.", "The states at the Fermi level are averaged over about 0.1 eV.", "A label such as Ir1 counts that element's sites, in the structure's order.", "The formation energy is relative to double hcp La, antiferromagnetic δ-Mn (lower in r²SCAN than its usual form), fcc Ir and diamond Ge.", "Our list of phases has no other structure of this formula, so none was compared.", "r²SCAN can give a metal moments that are too large, or that the real one lacks, and can choose the wrong order."], "structure": {"cell": {"a": 4.285, "c": 10.347}, "sites": [["La", "2g", 0, 0.5, 0.2577], ["Mn", "1a", 0, 0, 0], ["Ir", "1b", 0.5, 0.5, 0], ["Ir", "2g", 0, 0.5, 0.6228], ["Ge", "1c", 0.5, 0.5, 0.5], ["Ge", "1d", 0, 0, 0.5], ["Ge", "2g", 0, 0.5, 0.8634]], "relaxed_in": "r²SCAN", "before_relaxation": {"source": "a calculated one from the Alexandria database", "space_group": "P-4m2", "cell": {"a": 4.291, "c": 10.376}, "sites": [["La", "2g", 0, 0.5, 0.2558], ["Mn", "1a", 0, 0, 0], ["Ir", "1b", 0.5, 0.5, 0], ["Ir", "2g", 0, 0.5, 0.6256], ["Ge", "1c", 0.5, 0.5, 0.5], ["Ge", "1d", 0, 0, 0.5], ["Ge", "2g", 0, 0.5, 0.8675]]}}, "values": {"formation_energy_eV_per_atom": -0.792, "energy_above_hull_meV_per_atom": 30, "cohesive_energy_eV_per_atom": 5.59, "band_gap_eV": 0.0, "states_at_fermi_level_per_eV_per_atom": 0.56, "unenhanced_sommerfeld_coefficient_mJ_per_K2_per_mol_of_atoms": 1.31, "density_g_per_cm3": 10.49, "volume_Å3_per_atom": 19.0, "magnetic_order": "antiferromagnetic", "kind_of_order_is_decided_in_this_method": true, "net_moment_μB_per_formula_unit": 0.0, "formation_energy_with_spin_orbit_eV_per_atom": -0.787, "band_gap_with_spin_orbit_eV": 0.0, "states_at_fermi_level_with_spin_orbit_per_eV_per_atom": 0.56, "dimensions_of_bonding": 3, "is_polar": false, "nearest_neighbours_Å": {"Ir–Ge": 2.49, "Mn–Ge": 2.57, "La–Ir": 3.27}, "neighbours": {"La": "6 Ir (4 at 3.27 and 2 at 3.42 Å), 8 Ge (4 at 3.28 and 4 at 3.30 Å) and 2 Mn at 3.42 Å", "Mn": "4 Ge at 2.57 Å, 4 Ir at 3.03 Å and 4 La at 3.42 Å", "Ir1": "4 Ge at 2.57 Å, 4 Mn at 3.03 Å and 4 La at 3.42 Å", "Ir2": "5 Ge at 2.49 Å and 4 La at 3.27 Å", "Ge1 and Ge2": "4 Ir at 2.49 Å, 4 Ge at 3.03 Å and 4 La at 3.30 Å", "Ge3": "3 Ir (1 at 2.49 and 2 at 2.57 Å), 2 Mn at 2.57 Å and 4 La at 3.28 Å"}, "shortest_distances_of_other_pairs_Å": {"Ir–Ir": 3.95}, "lowest_mixture_of_other_formulas": [{"formula": "LaIr2Ge2", "space_group": "P4/nmm", "share_of_atoms": 0.5, "formation_energy_eV_per_atom": -0.869, "structure_is_from": "the Materials Project"}, {"formula": "LaMnIrGe2", "space_group": "I-4m2", "share_of_atoms": 0.5, "formation_energy_eV_per_atom": -0.775, "structure_is_from": "Alexandria"}], "energy_above_that_mixture_meV_per_atom": 30}, "run_times": {"relaxation_and_ground_state": ["The learned potential PET-OMat, first guess at the structure, which DFT may not use (10 atoms): 8 s on 4 vCPUs (AMD EPYC).", "r²SCAN single point, 5 runs (10 atoms, spin-polarised): from 18 s (64 k-points) to 26 s (256 k-points, light settings) on 4 vCPUs (AMD EPYC), summing to 1.9 min.", "r²SCAN single point, 10 runs (spin-polarised): from 17 s (20 atoms, 98 k-points, light settings) to 3.5 min (40 atoms, 128 k-points) on 16 vCPUs (AMD EPYC), summing to 8.1 min.", "r²SCAN relaxation, 3 runs (spin-polarised): from 22 s (10 atoms, 196 k-points, 5 steps) to 2.1 min (40 atoms, 50 k-points, 5 steps) on 16 vCPUs (AMD EPYC), summing to 3.4 min.", "r²SCAN single point with band energies (20 atoms, 256 k-points, bands at 113 k-points, spin-polarised): 2.1 min on 16 vCPUs (AMD EPYC).", "r²SCAN single point with density of states (20 atoms, 60 k-points, 480-point k-mesh for the density of states, spin-polarised): 53 s on 16 vCPUs (AMD EPYC).", "r²SCAN+SOC single point with density of states (20 atoms, 60 k-points, 480-point k-mesh for the density of states): 2.1 min on 16 vCPUs (AMD EPYC).", "Together these used 4.6 vCPU-hours."]}}